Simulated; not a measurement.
{"material": "amorphous Ti₄₄Si₃₃Ta₂₃ oxide", "nominal_atomic_percent": {"O": 67.9, "Si": 10.59, "Ta": 7.38, "Ti": 14.13}, "how_its_cells_were_made": "The learned potential PET-MAD-S 1.6 cooled 6 melts of about 100 atoms (starting temperature 3600 to 4300 K) at 80 to 94 K/ps, with its pressure corrected to DFT's, to 45% of their starting temperature, and then to 300 K in a few ps. VASP, in r²SCAN+rVV10 without spin, then relaxed each glass's atoms and volume at 0 K. Springs kept the hot anions from pairing. So fast a quench leaves more disorder than a real glass has, and the composition may really crystallise or unmix.", "cell": "Number 6 of 6. One cell's values scatter about the glass's.", "atoms_in_the_cell": {"O": 65, "Si": 11, "Ta": 6, "Ti": 14}, "structure": {"method": "A learned potential's quench, last relaxed in r²SCAN+rVV10 by our DFT code.", "cubic_cell_side_angstrom": 10.851, "positions_angstrom": {"O": [[0.42, 1.35, 4.09], [7.68, 7.11, 1.75], [9.63, 0.89, 0.64], [6.87, 6.17, 6.26], [5.81, 5.1, 1.5], [3.15, 10.76, 4.05], [7.63, 9.41, 0.35], [8.15, 9.52, 2.92], [0.67, 9.52, 3.84], [5.75, 0.15, 9.96], [1.14, 7.23, 0.56], [4.28, 7.2, 5.67], [5.59, 5.72, 4.01], [5.76, 0.98, 4.35], [9.53, 8.31, 5.18], [9.52, 10.03, 9.4], [7.88, 10.63, 5.48], [2.87, 8.19, 3.29], [3.45, 1.31, 10.65], [8.0, 8.16, 8.13], [7.34, 5.89, 10.08], [1.01, 1.26, 9.82], [9.89, 8.49, 1.32], [10.59, 8.16, 7.54], [7.89, 1.47, 9.03], [9.4, 4.88, 4.79], [1.12, 9.33, 9.67], [4.77, 0.1, 1.69], [1.0, 6.12, 8.43], [0.21, 4.15, 2.55], [5.33, 5.75, 8.27], [9.41, 2.1, 5.85], [4.36, 7.17, 0.78], [7.13, 1.38, 0.89], [1.18, 10.32, 1.45], [0.1, 0.01, 6.28], [6.5, 1.5, 6.83], [2.75, 3.1, 8.82], [4.61, 9.78, 6.16], [1.98, 8.7, 6.07], [1.87, 4.26, 4.32], [9.72, 5.76, 0.95], [3.54, 4.55, 6.88], [5.61, 3.01, 8.8], [5.17, 2.68, 2.16], [9.39, 5.75, 7.34], [3.2, 7.43, 9.3], [7.79, 3.65, 7.49], [6.43, 8.14, 4.64], [3.75, 9.52, 10.68], [3.22, 5.11, 2.04], [4.28, 3.25, 4.38], [1.13, 2.59, 6.29], [7.69, 3.97, 2.48], [0.64, 6.25, 5.79], [4.01, 4.82, 10.42], [5.72, 8.12, 9.52], [8.44, 1.6, 3.29], [1.77, 3.24, 0.46], [0.43, 6.83, 3.17], [3.61, 1.63, 6.39], [2.55, 1.9, 2.63], [8.54, 3.61, 0.21], [9.98, 7.44, 9.81], [6.99, 3.45, 4.9]], "Si": [[0.08, 1.55, 5.69], [9.41, 8.55, 8.72], [5.77, 6.78, 5.21], [10.83, 6.45, 7.23], [2.29, 2.28, 10.09], [10.35, 7.14, 0.52], [6.96, 2.42, 8.14], [4.35, 5.56, 0.94], [4.32, 8.08, 10.29], [4.46, 0.1, 0.08], [8.22, 8.62, 1.59]], "Ta": [[1.95, 3.71, 2.27], [2.9, 3.32, 5.75], [7.79, 1.62, 4.97], [5.91, 4.0, 3.36], [7.84, 5.27, 0.94], [0.17, 10.7, 10.64]], "Ti": [[4.3, 4.26, 8.69], [3.47, 8.73, 5.12], [0.2, 5.31, 4.21], [1.57, 0.28, 3.2], [5.02, 0.64, 6.04], [1.32, 8.23, 2.54], [8.23, 4.87, 6.23], [7.99, 9.06, 4.64], [7.52, 0.25, 10.37], [8.54, 2.27, 1.44], [4.43, 1.26, 3.0], [0.23, 9.17, 5.69], [1.46, 7.55, 9.49], [6.67, 6.83, 8.68]]}}, "density": {"method": "The volume that VASP's r²SCAN+rVV10 gave after the learned potential's quench.", "known_error": "It was 4% from the measured density (root mean square) in 45 oxide glasses and dense films.", "g_per_cm3": 4.04}, "thermal_conductivity": {"method": "Calculated by the harmonic theory of Allen and Feldman, in r²SCAN+rVV10 without spin, by our plane-wave PAW DFT code. That relaxed the cell's atoms again at its volume, to 0.003 eV/Å, and found its force constants by perturbation theory, at 500 eV and Γ. They were interpolated to 4×4×4 wavevectors, with the long-ranged forces of the Born charges. A mode's diffusivity sums its couplings to the others by the heat flux, and we gave that sum's delta function a Gaussian's standard deviation of 1.3 meV, which is four spacings of the lower half of the modes. The modes have Bose–Einstein statistics, and the structure is frozen at every temperature. Anharmonicity, the long free paths of sound waves, any electrons' heat and a film's interfaces are left out.", "known_error": "It usually reads low, and it failed its check on films. For about 55 bulk oxide glasses at room temperature, it gave a median 0.8 of the measured value, and 0.65 to 1.1 for eight in ten. About a quarter of those were measured as diffusivities, which we multiplied by our own heat capacities. For 19 oxide and nitride films the median was 0.8 too, but that range was 0.5 to 1.6, and it predicted the changes between one laboratory's films no better than assuming none. In–Zn and In–Ga–Zn oxides read 0.45 to 0.75, and no oxide of Hf or Zr could be checked. Other temperatures are nearly unchecked, and the cold values can be much lower still, as Si₃N₄'s was at 100 K.", "at_300_k_w_per_m_k": 0.753, "along_x_y_and_z_at_300_k_w_per_m_k": [0.785, 0.83, 0.644], "by_temperature_w_per_m_k": {"100 K": 0.389, "150 K": 0.526, "200 K": 0.624, "250 K": 0.697, "300 K": 0.753, "400 K": 0.831, "500 K": 0.879, "600 K": 0.91}}, "dielectric_response": {"method": "Perturbation theory in r²SCAN+rVV10 by our DFT code, on a shifted 2×2×2 mesh, with the ions' part from the harmonic modes at Γ. One soft mode can dominate that part in a cell.", "known_error": "These weren't themselves checked against measurements. In 356 oxide cells both constants were a median 2% above those of a method in VASP, whose static constant erred by about 25% against measured oxides. That one was 1.6 to 1.8 times too high for five of nine films with much La or Zr, and only 0.4 to 0.6 of the four highest measured constants, those of Nb₂O₅, SrTa₂O₆, LaLuO₃ and a bismuth borate.", "electronic_dielectric_constant": 3.66, "static_dielectric_constant": 12.1, "mean_born_charges_e": {"O": -2.16, "Si": 3.85, "Ta": 5.7, "Ti": 4.56}}, "run_times": ["r²SCAN+rVV10 relaxation, perturbation theory with a field and Allen–Feldman sums in our DFT code (96 atoms): 421 s on 16 vCPUs (AMD EPYC)."]}